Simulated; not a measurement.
{"formula": "CdBeTe2", "space_group": "Pna2_1", "property": "effective masses", "method": {"name": "r²SCAN+rVV10 without spin–orbit coupling or phonons, as the bare bands' conductivity masses, averaged over each edge's carriers at 300 K", "program": "The DFT code and BoltzTraP2 26.3.1", "known_error": "In our tests against HSE06 with spin–orbit coupling, r²SCAN's mean masses were 8% off for the electrons of 12 semiconductors and 13% off for the holes of nine, which were mostly too light."}, "notes": ["A carrier's mass is the harmonic mean over directions.", "The distance to the next band is the least at one k-point, among the states within 0.1 eV of the edge.", "Spin–orbit coupling on its heavy atoms can change the masses markedly.", "The remaining notes are on the crystal's structure and ground state.", "The gap in r²SCAN+rVV10 is typically 20 to 30% too narrow, by our tests.", "With spin–orbit coupling a gap in r²SCAN+rVV10 is usually too narrow, so it needn't be nearer the real one than the gap without."], "structure": {"cell": {"a": 7.326, "b": 8.611, "c": 7.044}, "sites": [["Cd", "4a", 0.0871, 0.1232, 0], ["Be", "4a", 0.0735, 0.6261, 0.0023], ["Te", "4a", 0.0592, 0.6021, 0.6542], ["Te", "4a", 0.1062, 0.1479, 0.602]], "relaxed_in": "r²SCAN+rVV10", "starting_structure": "a calculated one from the Alexandria database"}, "values": {"electron_mass_mₑ": 0.4, "electron_masses_by_direction_mₑ": {"along b": 0.19, "along c": 0.78, "along a": 1.3}, "electron_density_of_states_mass_mₑ": 1.2, "effective_density_of_conduction_states_at_300_K_per_cm3": 3.2e+19, "conduction_bottom_at": "Γ", "distance_to_the_next_conduction_band_eV": 0.01, "hole_mass_mₑ": 0.67, "hole_masses_by_direction_mₑ": {"along a": 0.48, "along b": 0.66, "along c": 1.1}, "hole_density_of_states_mass_mₑ": 0.87, "effective_density_of_valence_states_at_300_K_per_cm3": 2.1e+19, "valence_top_at": "Γ", "distance_to_the_next_valence_band_eV": 0.0}, "ground_state": {"method": "r²SCAN+rVV10", "program": "dft", "energy_above_hull_meV_per_atom": 18, "magnetic_order": "none"}, "run_times": {"this_property": ["r²SCAN+rVV10 single point with band energies, 6 runs (16 atoms, 24 k-points): from 17 s (bands at 30 k-points) to 71 s (bands at 320 k-points) on 16 vCPUs (AMD EPYC), summing to 4.5 min.", "BoltzTraP2, band interpolation and Boltzmann transport (16 atoms, 7 bands, 668 irreducible k-points): 13 s on 4 vCPUs (Intel Xeon).", "Together these used 73 vCPU-minutes."]}}